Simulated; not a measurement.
{"title": "The residual resistivity of NiSi (MnP type) with Pt on sites of Ni, 6.2 for each 100 of all its sites, which is 12% of its Ni sites", "composition, at.%": {"Ni": 43.8, "Si": 50.0, "Pt": 6.2}, "the perfect crystal": "NiSi (MnP type), Pnma (62)", "series": ["The residual resistivity of NiSi (MnP type) with Pt on sites of Ni", "The residual resistivity of NiSi (MnP type) with defects, about 6 for each 100 of all the crystal's sites", "The residual resistivity of silicides with Pt on sites of the other element, about 6 for each 100 of all the crystal's sites"], "method": "The Kubo–Greenwood formula, summed by our own script on the levels and velocities of plane-wave PAW DFT in VASP 6.6.1, in r²SCAN, PBEsol and LDA, all on structures that PBEsol relaxed at 400 eV on 2×2×2 k-points. Each method has one self-consistent run on each cell, on 8 other inequivalent k-points, at 400 eV, with a Gaussian smearing of 0.1 eV and the PBE PAW datasets Si, Ni and Pt. These cells have no spin, since PBEsol, begun with parallel moments, had kept none over 0.15 μB by the end of its relaxation, though its iterations can lose weak ones. A periodic cell conducts perfectly by itself, so each one's conductivity, as a mean over directions, was summed with an added scattering rate η of 0.1 to 0.5 eV (a Lorentzian's half width), and fitted to 1/(ρ + aη) + cη. The result is the cells' mean ρ, and the extrapolation is our own. The atoms are at rest, so it leaves out phonons, as well as grain boundaries, surfaces, spin–orbit coupling and localisation beyond the cell.", "structures found by": "Three supercells of different shapes each had 96 Ni and 96 Si sites. In each, 12 random Ni atoms were replaced by Pt. Each cell was shaken and relaxed on the learned potential PET-MAD, and PBEsol then relaxed its atoms and its cell. The disorder is frozen in, and wasn't annealed. We didn't calculate whether the crystal would hold so much, or would hold it in this form, so a real film may instead have other defects, clusters or a second phase.", "our tests": "We compared about 680 of our results with about 3 defects for each 100 sites, in PBEsol, with the dilute limit by another method and program, which they needn't match exactly. In hosts with ample carriers, about 530 defects with no spin gave a median of 0.99 times that limit, with four fifths between 0.78 and 1.22 times, and all between 0.3 and 2.5. Another 70 weak scatterers, whose limit is under 5 µΩ·cm, gave 0.8 to 2.3 times, and 34 that were run with spin 0.2 to 1.9. In semimetals and other hosts with few carriers, 46 gave 0.1 to 3.3 times. That leaves out the cases that we call unresolved and ten whose guests lay in another place, and no larger amount was compared. The functionals share these errors, so their spread is no bound on them.", "lab check": "This method narrowly passed its lab check on crystals. r²SCAN (or PBEsol, for three with moments) was off by a factor of 1.32 on average, where our limit for passing is 1.35, against the measured residual resistivities of 21 crystals with 2 to 26% of vacancies or solutes. It gave 0.6 to 1.3 times the measured value, but 3.5 times for one nitride whose perfect crystal is unstable. It put in the right order all ten pairs that differ only in amount, and whose measured values differ by over 20%. None had interstitials or exchanged atoms, and none was of NiAl, TiN, Ru, Mo, Rh or Ir.", "doubts": ["Some of these results are doubtful; see the notes after them."], "results": {"r²SCAN": {"the residual resistivity, in µΩ·cm": 12.5, "the same from each cell alone, µΩ·cm": [11.3, 12.7, 13.6], "the same from η of 0.2 to 0.6 eV, µΩ·cm": 14.9, "the same for the perfect crystal, which should give zero, µΩ·cm": 0.9, "states at the Fermi level, per eV and atom": 0.27, "the perfect crystal's states there": 0.26}, "PBEsol": {"the residual resistivity, in µΩ·cm": 12.4, "the same from each cell alone, µΩ·cm": [11.1, 12.3, 13.7], "the same from η of 0.2 to 0.6 eV, µΩ·cm": 15.0, "the same for the perfect crystal, which should give zero, µΩ·cm": 1.0, "states at the Fermi level, per eV and atom": 0.28, "the perfect crystal's states there": 0.27}, "LDA": {"the residual resistivity, in µΩ·cm": 12.5, "the same from each cell alone, µΩ·cm": [11.2, 12.4, 13.9], "the same from η of 0.2 to 0.6 eV, µΩ·cm": 15.2, "the same for the perfect crystal, which should give zero, µΩ·cm": 0.9, "states at the Fermi level, per eV and atom": 0.28, "the perfect crystal's states there": 0.27}}, "the methods' range, as % of their mean": 1, "the resistivity over the number of defects for each 100 of all the sites, µΩ·cm": {"r²SCAN": 2.0, "PBEsol": 2.0, "LDA": 2.0}, "each element's rough share of the states at the Fermi level within the atoms' spheres, in r²SCAN, %": {"Ni": 74, "Si": 19, "Pt": 7}, "the relaxed cells, in PBEsol": {"density, g/cm³": 7.05, "the perfect crystal's density, g/cm³": 6.09, "swelling over the perfect crystal with as many sites, % by volume (unsure by 0.5 points or more)": 3.4, "the largest principal strain of any cell against the perfect crystal, at equal volumes, % (unsure by up to 2 points)": 0.8, "rms move of the atoms from their sites, Å": 0.07, "shortest and typical distance from an atom of the first element to the nearest of the second, Å": {"Pt–Pt": [2.75, 3.64], "Pt–Ni": [2.64, 2.68], "Pt–Si": [2.32, 2.36], "Ni–Ni": [2.61, 2.66], "Ni–Si": [2.23, 2.27], "Si–Si": [2.54, 2.63]}}, "the first cell": {"vectors, Å": [[-0.001, 6.742, -11.226], [-10.34, -6.737, -5.61], [-10.338, 6.736, 5.608]], "atoms, Å": [["Si", -14.54, 0.84, -5.12], ["Si", -13.85, 2.49, -2.33], ["Si", -11.22, 2.48, -0.54], ["Si", -12.0, 0.82, -3.26], ["Si", -14.61, 0.79, 0.43], ["Si", -13.92, 9.26, -7.83], ["Si", -11.28, 9.25, -6.08], ["Si", -11.97, 7.5, -8.84], ["Si", -14.55, 4.2, -10.75], ["Si", -13.79, 5.93, -7.97], ["Si", -11.31, 5.87, -6.2], ["Si", -11.98, 4.19, -8.9], ["Si", -14.52, 4.2, -5.05], ["Si", -13.87, 5.82, -2.39], ["Si", -11.27, 5.84, -0.56], ["Si", -12.04, 4.15, -3.27], ["Si", -14.62, 4.25, 0.43], ["Si", -3.55, -0.94, -2.38], ["Si", -11.23, 12.58, -6.04], ["Si", -12.03, 4.22, 2.45], ["Si", -14.57, 7.59, -5.11], ["Si", -3.57, 2.64, -8.0], ["Si", -11.28, 9.34, -0.55], ["Si", -12.02, 7.63, -3.38], ["Si", -9.44, -2.45, -5.16], ["Si", -8.68, -0.85, -2.34], ["Si", -6.12, 5.89, -11.65], ["Si", -6.82, -2.43, -3.2], ["Si", -9.42, 0.86, -10.76], ["Si", -8.68, 2.52, -7.96], ["Si", -6.1, 2.53, -6.1], ["Si", -6.83, 0.87, -8.88], ["Si", -9.42, 0.84, -5.17], ["Si", -8.7, 2.42, -2.41], ["Si", -6.07, 2.48, -0.54], ["Si", -6.82, 0.84, -3.28], ["Si", -9.39, 0.81, 0.47], ["Si", -8.68, 9.24, -7.95], ["Si", -6.06, 9.24, -6.09], ["Si", -6.86, 7.53, -8.84], ["Si", -9.42, 4.21, -10.73], ["Si", -8.7, 5.88, -7.91], ["Si", -6.1, 5.9, -6.1], ["Si", -6.86, 4.2, -8.89], ["Si", -9.38, 4.1, -5.2], ["Si", -8.62, 5.99, -2.34], ["Si", -6.04, 5.93, -0.44], ["Si", -6.79, 4.22, -3.41], ["Si", -9.45, 4.07, 0.47], ["Si", -8.64, 5.78, 3.31], ["Si", -16.39, 5.84, -11.66], ["Si", -6.86, 4.23, 2.38], ["Si", -9.41, 7.66, -5.21], ["Si", -8.7, 9.2, -2.42], ["Si", -16.38, 2.45, -6.01], ["Si", -6.79, 7.58, -3.29], ["Si", -9.35, 7.59, 0.36], ["Si", -18.96, 2.64, -2.31], ["Si", -16.33, 2.56, -0.5], ["Si", -17.11, 0.84, -3.36], ["Si", -9.39, 10.94, -5.12], ["Si", -19.04, 5.99, -8.01], ["Si", -16.41, 5.99, -5.99], ["Si", -17.16, 4.19, -9.06], ["Si", -4.31, 0.85, -5.07], ["Si", -3.56, 2.63, -2.37], ["Si", -11.24, -4.13, -6.04], ["Si", -1.74, 0.86, -3.33], ["Si", -4.3, 0.72, 0.52], ["Si", -13.77, 2.54, -13.47], ["Si", -11.26, 2.54, -11.7], ["Si", -11.99, 0.85, -14.5], ["Si", -4.27, 4.22, -10.74], ["Si", -3.52, 5.9, -7.95], ["Si", -11.28, -0.82, -11.69], ["Si", -1.68, 4.22, -8.88], ["Si", -4.26, 4.24, -5.16], ["Si", -13.86, -0.81, -7.96], ["Si", -11.28, -0.8, -6.08], ["Si", -12.05, -2.45, -8.85], ["Si", -14.55, -2.45, -5.2], ["Si", -13.84, -0.86, -2.34], ["Si", -11.25, 5.9, -11.67], ["Si", -11.98, -2.49, -3.25], ["Si", -14.56, 0.83, -10.77], ["Si", -13.8, 2.48, -8.0], ["Si", -11.28, 2.52, -6.09], ["Si", -12.0, 0.86, -8.9], ["Si", -9.53, -5.9, -5.09], ["Si", -8.74, 2.55, -13.44], ["Si", -6.11, 2.54, -11.7], ["Si", -17.13, 7.52, -8.83], ["Si", -9.47, -2.38, -10.74], ["Si", -8.7, -0.8, -7.95], ["Si", -6.11, -0.81, -6.09], ["Si", -17.16, 4.23, -3.28], ["Ni", -15.44, 0.82, -1.77], ["Ni", -12.96, 2.49, -4.55], ["Ni", -10.4, 2.48, -3.88], ["Ni", -12.88, 0.8, -1.07], ["Ni", -15.45, 7.58, -7.34], ["Ni", -10.36, 2.45, 1.78], ["Ni", -12.88, 7.59, -6.65], ["Ni", -12.95, 5.86, -10.16], ["Ni", -10.37, 5.89, -9.46], ["Ni", -12.86, 4.19, -6.67], ["Ni", -15.47, 4.23, -1.77], ["Ni", -12.97, 5.89, -4.58], ["Ni", -12.89, 4.19, -1.08], ["Ni", -5.14, 4.23, -12.94], ["Ni", -12.99, 5.87, 1.04], ["Ni", -12.89, 10.94, -6.62], ["Ni", -5.16, 0.85, -7.38], ["Ni", -12.99, 9.3, -4.58], ["Ni", -10.41, 9.3, -3.88], ["Ni", -10.3, 4.25, -12.95], ["Ni", -7.8, -0.8, -4.56], ["Ni", -5.24, -0.86, -3.86], ["Ni", -7.72, 4.24, -12.25], ["Ni", -10.31, 0.87, -7.37], ["Ni", -7.8, 2.53, -10.17], ["Ni", -5.24, 2.54, -9.49], ["Ni", -7.71, 0.85, -6.67], ["Ni", -10.29, 0.8, -1.75], ["Ni", -7.79, 2.49, -4.58], ["Ni", -5.23, 2.55, -3.88], ["Ni", -7.7, 0.8, -1.06], ["Ni", -10.29, 7.58, -7.36], ["Ni", -7.79, 2.48, 1.07], ["Ni", -7.7, 7.59, -6.67], ["Ni", -10.29, 4.17, -7.38], ["Ni", -7.81, 5.88, -10.14], ["Ni", -5.25, 5.84, -9.43], ["Ni", -7.7, 4.2, -6.68], ["Ni", -10.32, 4.15, -1.78], ["Ni", -7.77, 5.93, -4.59], ["Ni", -5.21, 5.92, -3.88], ["Ni", -10.29, 10.91, -7.32], ["Ni", -7.75, 5.9, 1.05], ["Ni", -15.53, -0.84, -3.85], ["Ni", -7.69, 10.87, -6.64], ["Ni", -10.31, 7.61, -1.78], ["Ni", -7.78, 9.21, -4.59], ["Ni", -15.52, 2.49, -9.51], ["Ni", -7.65, 7.62, -1.07], ["Ni", -10.33, 7.6, 3.89], ["Ni", -18.1, 2.53, -4.54], ["Ni", -15.53, 2.53, -3.84], ["Ni", -10.32, 10.99, -1.78], ["Ni", -18.14, 5.89, -10.17], ["Ni", -15.52, 5.91, -9.49], ["Ni", -5.16, 0.79, -1.76], ["Ni", -2.67, 2.6, -4.56], ["Ni", -5.12, 7.55, -7.36], ["Ni", -12.92, -4.16, -4.52], ["Ni", -10.4, -4.17, -3.82], ["Ni", -12.87, 0.82, -12.28], ["Ni", -5.16, 4.22, -7.36], ["Ni", -2.63, 5.88, -10.14], ["Ni", -10.4, -0.86, -15.07], ["Ni", -2.55, 4.26, -6.67], ["Ni", -5.12, 4.25, -1.78], ["Ni", -12.98, -0.83, -10.17], ["Ni", -10.4, -0.77, -9.45], ["Ni", -12.87, -2.48, -6.67], ["Ni", -15.45, 4.23, -12.95], ["Ni", -12.95, -0.84, -4.55], ["Ni", -10.38, -0.82, -3.86], ["Ni", -12.86, 4.24, -12.26], ["Ni", -15.44, 0.83, -7.36], ["Ni", -12.95, 2.53, -10.19], ["Ni", -10.37, 2.52, -9.48], ["Ni", -12.88, 0.84, -6.67], ["Ni", -10.31, 0.84, -12.97], ["Ni", -15.53, 2.53, 1.78], ["Ni", -7.71, 0.86, -12.25], ["Ni", -10.31, -2.47, -7.34], ["Ni", -7.8, -0.8, -10.13], ["Ni", -15.56, 5.9, -3.85], ["Ni", -7.71, -2.43, -6.67], ["Pt", -12.96, 2.51, 1.07], ["Pt", -15.43, 4.22, -7.37], ["Pt", -10.37, 5.87, -3.9], ["Pt", -10.37, 5.87, 1.73], ["Pt", -12.93, 7.6, -1.08], ["Pt", -5.18, 2.55, 1.76], ["Pt", -7.71, 4.19, -1.09], ["Pt", -18.07, 0.82, -1.07], ["Pt", -18.09, 4.22, -6.69], ["Pt", -10.38, -4.18, -9.48], ["Pt", -2.57, 0.85, -1.05], ["Pt", -7.78, -4.16, -4.5]]}, "notes_on_the_results": {"doubts": ["In PBEsol and LDA a higher range of η moves the value by over 20%."]}, "run_times": ["relaxations with the learned potential PET-MAD, and not DFT, 4 runs (192 atoms): 31 to 1,218 s each on 4 vCPUs (AMD EPYC).", "PBEsol test for moments, in VASP, 4 runs (192 atoms): 892 to 1,774 s each on 32 vCPUs (AMD EPYC).", "PBEsol relaxation, in VASP, 4 runs (192 atoms): 1,299 to 3,211 s each on 32 vCPUs (AMD EPYC, Intel Xeon).", "r²SCAN single point with optical matrix elements, in VASP, 6 runs (192 atoms): 1,381 to 2,113 s each on 32 vCPUs (AMD EPYC, Intel Xeon).", "PBEsol single point with optical matrix elements, in VASP, 6 runs (192 atoms): 1,221 to 1,924 s each on 32 vCPUs (AMD EPYC, Intel Xeon).", "LDA single point with optical matrix elements, in VASP, 6 runs (192 atoms): 884 to 1,772 s each on 32 vCPUs (AMD EPYC, Intel Xeon)."]}